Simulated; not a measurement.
{"formula": "Cs5Hg19", "space_group": "I4/m", "property": "orbital make-up of the electronic states", "method": {"name": "r²SCAN, with Löwdin's projections of the states", "program": "our DFT code", "known_error": "In our tests on 61 crystals, our DFT code and VASP agreed within 0.05 eV on a centre and 1 point on a share nine times in ten, but another choice of orbitals often changes a share by 10 to 60% of itself, and typically moves a centre by 0.1 eV, or by 0.3 for an early metal's d and 0.7 for a metal's p."}, "notes": ["Our DFT code projects the states on free atoms' orbitals, made orthogonal by Löwdin's method, and our own script averages over energy, so counts and shares are approximate.", "A shell's centre is the mean energy of the middle 80% of its filled states, over all its element's atoms, and its marks are the means around their 10% and 90% points. Its count includes its share of the bonds, so a formally empty shell has one too.", "Energies are from the Fermi level, and states are counted down to −17 eV. A shell may have gaps between its marks, so its centre is a mean and needn't be a level. Weight in a distant band can pull a mark far out, and the centre too.", "Densities of states are of both spins, and are converged to about 5%, except beside narrow peaks and in dips. Those at the Fermi level are averaged over about 0.1 eV, so beside a steep edge they take in its tail.", "The empty d shell of Cs isn't projected on, though those of Ca, Sr and Ba are. So the other atoms' figures take in part of that weight, and can read up to about a fifth higher than they would beside one of those three.", "These states are calculated without spin–orbit coupling, which would split Cs 5p and Hg 5d."], "caution": "Some of these results are doubtful; see the notes after them.", "structure": {"cell": {"a": 12.091, "c": 10.982}, "sites": [["Cs", "2a", 0, 0, 0], ["Cs", "8h", 0.1759, 0.381, 0], ["Hg", "2b", 0, 0, 0.5], ["Hg", "4d", 0, 0.5, 0.25], ["Hg", "16i", 0.0811, 0.1723, 0.2812], ["Hg", "16i", 0.1134, 0.7025, 0.1403]], "relaxed_in": "r²SCAN", "starting_structure": "a measured one from the Crystallography Open Database"}, "values": {"filled_shells": {"Cs 5p": {"electrons_per_atom": 6.0, "centre_eV": -10.17, "lower_mark_eV": -10.3, "upper_mark_eV": -9.7}, "Hg 5d": {"electrons_per_atom": 10.0, "centre_eV": -7.51, "lower_mark_eV": -8.1, "upper_mark_eV": -6.9}}, "states_at_the_fermi_level_per_eV_per_atom": 0.36, "mean_states_per_eV_per_atom_in_ranges_from_the_fermi_level": {"−1.5 to 0 eV": 0.21, "−0.3 to 0 eV": 0.32, "0 to 0.3 eV": 0.52, "0 to 1.5 eV": 0.55}, "shares_at_the_fermi_level_percent": {"Hg 5d": 1, "the rest": 99}, "states_at_the_fermi_level_per_eV_per_atom_of_its_element": {"Hg 5d": 0.003}}, "ground_state": {"method": "r²SCAN", "program": "our DFT code", "energy_above_hull_meV_per_atom": 0, "magnetic_order": "none"}, "notes_on_the_results": {"notes": ["Within 1.5 eV of the Fermi level the density of states, per eV and atom and averaged over about 0.1 eV, is highest (0.65) at +0.60 eV. Within 1.5 eV of the Fermi level it is lowest (0.13) at −1.30 eV.", "The rest of the states lies in shells that aren't named, such as most elements' outer s, or in no orbital, as between the atoms. At the Fermi level it is so large that the named shells are a poor description. Most metals' empty p shells aren't projected on, so their neighbours' counts and shares take in part of that weight.", "The remaining notes are on the crystal's structure and ground state.", "Its volume ends 7% larger than in the measured structure from which it began, which is beyond the usual error."]}, "run_times": {"this_property": ["Our DFT code, r²SCAN single point with density of states (24 atoms, 5×5×5 k-mesh, 8×8×8 k-mesh for the density of states): 4.4 min on 16 vCPUs (AMD EPYC)."]}}